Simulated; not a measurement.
{"formula": "PbTaSe2", "space_group": "P-6m2", "property": "sound speeds, the Debye temperature, and rough estimates of the thermal conductivity", "method": {"name": "Christoffel's equation for sound, starting from the crystal as relaxed in rVV10", "program": "VASP 6.6.1", "run_in": "rVV10", "by_quantity": ["Debye temperature, longitudinal speed of sound, transverse speed of sound: rVV10, from the elastic constants"], "in_general": "The elastic constants, from strained cells in the ground state's own method, give the speeds and the Debye temperature. Cahill's model gives the conductivity of a glass, and Slack's formula a rough one for the crystal, with no scattering calculated and the anharmonicity guessed from Poisson's ratio. In our test on 51 measured crystals, with r²SCAN's elastic constants, Slack's was typically off by a factor of 2.6, either way. The ground state's own program gives the stresses. Our own scripts fit the elastic constants to them, and apply the published formulas."}, "values": {"longitudinal_sound_speed_of_a_polycrystal_in_km/s": 3.17, "shear_sound_speed_of_a_polycrystal_in_km/s": 1.56, "Debye_mean_of_the_sound_speeds_in_km/s": 1.59, "highest_sound_speed_in_any_direction_in_km/s": 4.02, "lowest_sound_speed_in_any_direction_in_km/s": 0.81, "acoustic_impedance_of_a_polycrystal_in_MRayl": 28.2, "Debye_temperature_from_the_elastic_constants_in_K": 161, "least_lattice_thermal_conductivity_at_300_K_by_Cahill's_model_in_W/(m_K)": 0.39, "lattice_thermal_conductivity_at_300_K_by_Slack's_formula_in_W/(m_K)": null}, "structure": {"cell": {"a": 3.51, "c": 9.55}, "sites": [["Pb", "1a", 0, 0, 0], ["Ta", "1d", "1/3", "2/3", 0.5], ["Se", "2g", 0, 0, 0.324]], "relaxed_in": "rVV10", "starting_structure": "a measured one from the Crystallography Open Database"}, "notes_on_the_results": {"notes": ["Sound, from the elastic constants by VASP's rVV10: in a polycrystal 3.17 km/s lengthwise and 1.56 in shear, from a bulk modulus of 60.7 GPa, a shear modulus of 21.6 GPa and a density of 8.90 g/cm³. Its acoustic impedance is 28.2 MRayl.", "The three waves' speeds in km/s are 3.67, 2.15 and 0.81 along a; 4.02, 0.81 and 0.81 along c. Over all directions they range from 0.81 to 4.02.", "Debye temperature: 161 K, from a mean speed of 1.59 km/s, which is over the single crystal's directions and weights the slowest waves most.", "Cahill's model gives 0.39 W/(m K) at 300 K for the conductivity that its lattice would have as a glass, which is roughly the least that it could have.", "In rVV10 it is a metal, whose electrons carry and scatter heat, so Slack's estimate is left out."]}, "run_times": {"this_calculation": ["The learned potential PET-OMat, finite-difference Hessian to precondition DFT's relaxation, 4 runs (4 atoms): 7 to 8 s each on 4 vCPUs (Intel Xeon), summing to 31 s.", "VASP, rVV10 relaxation in a fixed cell for the elastic constants, 4 runs (4 atoms, 3,528 k-points): from 3.7 min (3 steps) to 21 min (4 steps) on 16 vCPUs, summing to 49 min.", "Together these used 13 vCPU-hours."]}}